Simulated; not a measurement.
{"formula": "ZnCO3", "space_group": "R-3c", "property": "the elastic constants, and the bulk, shear and Young's moduli", "method": {"name": "small strains, starting from the crystal as relaxed in optB88-vdW", "program": "VASP 6.6.1", "run_in": "optB88-vdW", "as_run": ["VASP strained the relaxed crystal, in optB88-vdW."], "by_quantity": ["bulk modulus: optB88-vdW, Hill's mean"], "in_general": "The cell is strained slightly along each independent direction, its atoms are relaxed, and the elastic constants are read from the stresses, in the ground state's own method and magnetic order. The moduli are Hill's means for a dense polycrystal at 0 K. They say how a perfect crystal gives at first, and nothing of when it yields or breaks. Our DFT code, VASP or ABINIT gives the forces and stresses, and our own scripts fit the constants to them. Outside our DFT code they also relax the atoms, and they correct VASP's stress for its cutoff."}, "notes": ["VASP strained the relaxed crystal, in optB88-vdW."], "values": {"bulk_modulus_in_GPa": 125, "shear_modulus_in_GPa": 54, "Young's_modulus_in_GPa": 141}, "structure": {"cell": {"a": 4.694, "c": 15.017}, "sites": [["Zn", "6b", 0, 0, 0], ["C", "6a", 0, 0, 0.25], ["O", "18e", 0.2759, 0, 0.25]], "relaxed_in": "optB88-vdW", "starting_structure": "a measured one from the Crystallography Open Database"}, "notes_on_the_results": {"notes": ["Elastic constants in GPa (atoms relaxed under strains of about 1%, x along a and y in the plane of a and b): C₁₁ = 246, C₁₂ = 109, C₁₃ = 77.4, C₃₃ = 152, C₄₄ = 41.9, C₁₄ = 7.2.", "A polycrystal, by Hill's mean: bulk modulus 125 GPa, shear modulus 53.7 GPa, Young's modulus 141 GPa, Poisson's ratio 0.31."]}, "run_times": {"this_calculation": ["The learned potential PET-OMat, finite-difference Hessian to precondition DFT's relaxation, 4 runs (10 atoms): 10 to 11 s each on 4 vCPUs (AMD EPYC), summing to 41 s.", "VASP, optB88-vdW relaxation in a fixed cell for the elastic constants, 4 runs (10 atoms, 200 k-points): from 98 s (3 steps) to 4.8 min (4 steps) on 16 vCPUs, summing to 11 min.", "Together these used 3.0 vCPU-hours."]}}